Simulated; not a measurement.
{"formula": "MoTe2", "space_group": "P-6m2", "property": "point defect", "of": {"defect": "Nd on Mo's site", "site": ["Mo", "1a", 0, 0, 0]}, "method": {"name": "HSE06 supercell at one k-point, with the atoms held where r²SCAN+rVV10 left them after a search in PBEsol, and corrected for its size, with the 4f electrons of Nd held in the core, as many as Nd³⁺ has", "program": "VASP 6.6.1, with our DFT code for the band gap and the permittivities, and pydefect 0.10.1 for the correction", "known_error": "This sort of defect wasn't checked systematically, but donors' levels deeper than 0.1 eV were 0.3 eV from measured ones on average, and anion vacancies' 0.5 eV; any level at which the 4f shell of Nd gains or loses an electron is missing, and so is any charge that needs one."}, "notes": ["Charges from +3 to −1 were calculated, in a supercell of 81 atoms whose images lie 10.6 Å apart. There, at one mean-value k-point, away from Γ, VASP relaxed 16 defect structures with PBEsol, and then, with r²SCAN+rVV10, the best at each charge that the defect held. A relaxation stops, often at its first step in the second functional, once it is predicted to gain under 4 meV more in the first or 8 meV in the second, and that gain is counted. One that runs out of steps may have up to 50 meV left. The size correction (after Kumagai and Oba) uses a static permittivity of 7.2 to 19.6 by axis. Of two sites it is on the one that is lowest at a charge of −1, by 0.05 eV in PBEsol. Its other charges were started only there, and on another site its levels may differ.", "The 4f electrons of Nd are held in the core, so any band edge, level or trapping that they would bring is left out.", "The remaining notes are on the crystal's structure and ground state.", "Without spin–orbit coupling, a narrow gap in r²SCAN+rVV10 of a compound of Sb, Te, Hg or Tl can be too wide as well as too narrow."], "values": {"host_band_gap_eV": 1.28, "stable_charges": [0, -1], "further_charges_may_be_stable": true, "transition_levels": [{"charges": "0/-1", "above_valence_band_eV": 0.41, "below_conduction_band_eV": 0.87}]}, "structure": {"cell": {"a": 3.54, "c": 22.015}, "sites": [["Mo", "1a", 0, 0, 0], ["Mo", "2h", "1/3", "2/3", 0.3222], ["Te", "2g", 0, 0, 0.2406], ["Te", "2g", 0, 0, 0.4037], ["Te", "2h", "1/3", "2/3", 0.0815]], "relaxed_in": "r²SCAN+rVV10", "starting_structure": "a calculated one from the Alexandria database"}, "ground_state": {"method": "r²SCAN+rVV10", "program": "our DFT code", "energy_above_hull_meV_per_atom": 11, "magnetic_order": "none"}, "notes_on_the_results": {"notes": ["VASP then ran HSE06 on three of the defect's structures and on the perfect cell, with the atoms held. Those are the states that were stable in r²SCAN or might become so, and the hybrid hasn't tested any other charge. The valence-band top is the perfect cell's highest level, moved by r²SCAN's step from its k-point to the true top, and the gap of 1.3 eV is HSE06's by our DFT code. These values leave out spin–orbit coupling, which narrows the ground state's gap by 0.02 eV.", "As the Fermi level rises through the gap, the defect's charge goes from 0 to −1. (0/−1) lies 0.41 eV above the valence-band top and 0.87 eV below the conduction-band bottom. No positive state was found to be stable in the gap (though the crossing (+1/0) lies only 0.10 eV inside the valence band).", "Counting from the valence-band top, the study from r²SCAN+rVV10's energies, in the same gap, has (+1/0) at 0.16 eV; (0/−1) at 0.46 eV.", "At a charge of −1, with two unpaired electrons and 86% of the atoms' spin on eight Mo, it has 6 Te at 2.98 Å, where Mo had 6 Te at 2.72 Å. At a charge of 0, with one unpaired electron and 84% of the atoms' spin on six Mo, it has 6 Te at 2.99 Å, where Mo had 6 Te at 2.72 Å.", "No charge more negative than −1 was calculated, though it may reach one, so a level may be missing. This Nd has three valence electrons fewer than the Mo that it replaces, so the defect could take electrons as far as a charge of −3, and may well have further acceptor levels. Each charge's spin was chosen in PBEsol, at a k-point that splits degenerate levels, so a higher one may be the true one. Only the nearest neighbours are listed, so longer bonds may be left out.", "The remaining notes are on the crystal's structure and ground state.", "The crystal lies 11 meV per atom above another structure of this formula, a measured one (COD 9009147) in space group P6_3/mmc."]}, "run_times": {"this_property": ["Our DFT code, r²SCAN single point, 2 runs (9 atoms): 6 s (49 k-points) and 12 s (242 k-points) on 4 vCPUs (AMD EPYC).", "Our DFT code, r²SCAN single point with band energies, 3 runs (9 atoms): from 11 s (128 k-points, bands at 4 k-points) to 22 s (162 k-points, bands at 75 k-points) on 4 vCPUs (AMD EPYC), summing to 47 s.", "Our DFT code, HSE06 single point with band energies (9 atoms, 128 k-points, bands at 3 k-points): 1.9 min on 16 vCPUs (AMD EPYC).", "Our DFT code, HSE06 single point (9 atoms, 128 k-points): 57 s on 16 vCPUs (AMD EPYC).", "Our DFT code, r²SCAN DFPT Γ-point phonons, permittivity and Born charges with their ground state (9 atoms, 162 k-points, further k-points of its own for the field's response): 67 s on 16 vCPUs (AMD EPYC).", "pydefect, finite-size charge corrections, 17 runs: 2 to 6 s each on 4 vCPUs, summing to 56 s.", "Its runs, timed or not, include those on the perfect crystal, and the semilocal search for the defect's structures."]}}